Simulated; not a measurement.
{"material": "amorphous Si₆₀La₄₀ oxide", "family": "silicate glasses and oxynitrides", "design": {"base": "Si", "second": "La", "second_percent": 40, "third": null, "third_percent": 0, "fourth": null, "fourth_percent": 0, "nitrogen": 0}, "nominal_atomic_percent": {"La": 14.29, "O": 64.29, "Si": 21.43}, "method": "One cell of this glass, which learned potentials quenched from the melt and DFT then relaxed. One cell's values scatter about the glass's. Springs kept the hot anions from pairing. So fast a quench leaves more disorder than a real glass has, and the composition may really crystallise or unmix. VASP then calculated the cells in r²SCAN+rVV10 at one k-point, without spin. A cell counts as relaxed if no force is over 0.15 eV/Å. A learned potential proposes how the ions follow a strain or a field, and directions in which it slides are pinned. That can leave one cell's modulus a fifth too high. The moduli are Voigt's averages, an upper bound. Neighbours are counted within 1.32 times the cation's usual distance to its three nearest anions, and their means are over the cations. The mean bond length averages each kind of bond's median. The formation energy is from the elements' crystals and molecules, whose runs had their own cutoff and k-meshes, with no correction. The electrons' responses are plain r²SCAN's. The spectrum is of independent electrons on a finer mesh, with the empty bands raised by HSE06's shift. Tauc's line is fitted where α is 30,000 to 200,000 per cm, and no gap is given where it ends well below the cells' lowest transitions. The index is at 633 nm, from ε∞ in a finite field, with that spectrum's dispersion.", "check_against_measurements": {"summary": "Against measurements on dense films and bulk glasses of oxides and oxynitrides, this method's mean error, and its root-mean-square error in a change, were: density 1% low and 5% (45 cases); Young's modulus 18% low and 21% (29 cases); index 1% high and 3% (34 cases); dielectric constant κ 3% low and 37% (76 cases); Tauc gap 13% low and 23% (31 cases, and 1 with no value). Over amorphous materials of all sorts, they were 1% high and 2% for 50 bond lengths, and 1% high and 13% for 53 coordination numbers. No formation energy or thermal conductivity was compared.", "properties": {"density": {"bar": "met", "least_change_taken_as_resolved": "12%"}, "Young's modulus": {"bar": "missed, with an error in a change of 21% (23% among films), against a bar of 11% and 64% for predicting no change", "least_change_taken_as_resolved": "26%"}, "refractive index": {"bar": "missed, with an error in a change of 4.1% among films, against a bar of 3.5% and 19% for predicting no change", "least_change_taken_as_resolved": "7%"}, "dielectric constant κ": {"bar": "missed, with an error in a change of 37% (45% among films), against a bar of 15% and 90% for predicting no change", "least_change_taken_as_resolved": "57%"}, "Tauc gap": {"bar": "missed, with an error in a change of 23%, against a bar of 9% and 39% for predicting no change", "least_change_taken_as_resolved": "26%"}, "mean bond length": {"bar": "missed, with an error in a change of 2.7% among films, against a bar of 2% and 22% for predicting no change", "least_change_taken_as_resolved": "4%"}, "mean coordination number": {"bar": "missed, with an error in a change of 13% (15% among films), against a bar of 10% and 69% for predicting no change", "least_change_taken_as_resolved": "17%"}}}, "known_limit": "In the comparison with measurements, five of nine films with much La or Zr had a calculated κ of 1.6 to 1.8 times the measured one, though two of LaLuO₃ had a third too little. So a rise in κ that comes from adding either may not be real.", "atoms_in_the_cell": {"La": 14, "O": 63, "Si": 21}, "density_g_per_cm3": 4.16, "youngs_modulus_gpa": 65.417, "mean_coordination": 5.286, "mean_bond_length_angstrom": 2.123, "formation_energy_ev_per_atom": -3.31, "bulk_modulus_gpa": 53.825, "shear_modulus_gpa": 25.21, "failures": [], "structure_from_the_learned_potential": {"cubic_cell_side_angstrom": 11.229, "positions_angstrom": {"La": [[2.161, 7.213, 3.375], [6.205, 7.646, 3.484], [2.506, 1.675, 9.105], [2.735, 5.537, 10.411], [8.375, 3.63, 9.514], [2.473, 3.058, 2.777], [0.006, 9.386, 0.776], [5.773, 7.516, 7.764], [6.042, 2.22, 4.033], [8.827, 6.113, 5.711], [10.855, 2.183, 5.948], [10.974, 9.456, 6.584], [8.901, 10.944, 3.606], [10.58, 4.949, 2.024]], "O": [[7.15, 0.874, 2.33], [3.686, 6.883, 6.434], [8.879, 3.379, 2.196], [6.876, 0.777, 6.198], [1.957, 2.061, 6.656], [3.2, 9.629, 0.914], [7.797, 10.939, 11.186], [8.636, 6.642, 3.299], [10.24, 0.47, 1.639], [9.266, 11.106, 6.665], [4.809, 11.134, 5.188], [0.008, 4.331, 6.735], [8.845, 1.91, 4.452], [0.487, 2.848, 1.203], [5.385, 7.908, 1.223], [2.916, 7.052, 1.054], [9.78, 7.531, 10.144], [3.771, 0.117, 2.888], [1.597, 5.07, 2.886], [4.796, 2.951, 2.021], [2.496, 8.628, 7.843], [1.447, 3.892, 9.09], [7.644, 0.425, 8.714], [10.425, 5.276, 8.911], [2.285, 10.545, 4.906], [9.928, 1.879, 10.525], [1.255, 8.955, 10.116], [3.865, 3.403, 10.728], [8.809, 2.375, 7.444], [1.09, 10.073, 2.675], [5.373, 4.886, 6.466], [10.997, 10.99, 4.829], [0.656, 0.607, 10.883], [11.101, 7.388, 2.525], [1.549, 6.206, 8.053], [4.391, 5.945, 4.077], [4.46, 5.49, 8.794], [9.562, 7.885, 7.499], [1.181, 1.482, 3.731], [5.483, 10.7, 0.941], [5.927, 9.624, 7.081], [4.089, 2.985, 7.583], [9.235, 5.126, 11.149], [0.206, 0.972, 8.289], [4.082, 8.853, 3.876], [3.906, 2.56, 4.812], [2.842, 4.556, 5.851], [10.02, 4.25, 4.402], [6.127, 1.835, 0.022], [1.234, 7.592, 5.754], [6.952, 9.845, 4.543], [0.496, 5.992, 11.156], [7.811, 8.989, 9.264], [6.823, 7.084, 5.716], [9.838, 8.38, 4.745], [3.555, 1.153, 0.55], [7.373, 4.061, 4.365], [9.173, 9.045, 2.207], [3.841, 8.2, 10.093], [7.755, 6.426, 8.634], [6.384, 3.647, 8.663], [9.853, 10.536, 9.698], [3.129, 10.734, 9.247]], "Si": [[8.194, 10.506, 9.694], [8.759, 3.409, 3.791], [3.75, 10.37, 4.235], [2.649, 9.221, 9.391], [5.096, 4.249, 7.986], [9.692, 7.877, 3.203], [8.753, 7.671, 8.868], [8.17, 0.903, 7.219], [3.166, 2.965, 6.178], [10.339, 6.007, 10.386], [6.714, 0.513, 0.845], [1.093, 11.111, 3.903], [10.899, 1.579, 0.722], [4.144, 5.53, 5.586], [3.953, 10.986, 1.315], [4.667, 2.447, 0.5], [2.188, 7.284, 6.987], [6.195, 10.514, 5.808], [0.587, 4.836, 8.102], [10.741, 0.683, 9.668], [3.973, 8.184, 0.567]]}}, "structure_relaxed_by_dft": {"cubic_cell_side_angstrom": 11.224, "positions_angstrom": {"La": [[2.155, 7.206, 3.377], [6.21, 7.638, 3.473], [2.518, 1.664, 9.086], [2.742, 5.526, 10.416], [8.354, 3.622, 9.536], [2.484, 3.055, 2.774], [11.218, 9.386, 0.768], [5.788, 7.514, 7.769], [6.048, 2.212, 4.04], [8.837, 6.118, 5.732], [10.847, 2.187, 5.949], [11.002, 9.475, 6.585], [8.9, 10.933, 3.619], [10.575, 4.95, 2.033]], "O": [[7.139, 0.853, 2.342], [3.685, 6.89, 6.427], [8.871, 3.379, 2.204], [6.872, 0.782, 6.2], [1.949, 2.063, 6.647], [3.175, 9.624, 0.91], [7.793, 10.918, 11.188], [8.64, 6.632, 3.314], [10.235, 0.475, 1.647], [9.26, 11.098, 6.672], [4.801, 11.129, 5.191], [0.011, 4.333, 6.728], [8.843, 1.906, 4.46], [0.497, 2.859, 1.2], [5.382, 7.922, 1.205], [2.912, 7.05, 1.053], [9.77, 7.523, 10.154], [3.754, 0.117, 2.885], [1.594, 5.065, 2.872], [4.799, 2.942, 2.023], [2.445, 8.638, 7.824], [1.447, 3.878, 9.091], [7.638, 0.433, 8.72], [10.429, 5.276, 8.908], [2.276, 10.531, 4.91], [9.93, 1.874, 10.513], [1.214, 8.994, 10.091], [3.879, 3.41, 10.719], [8.811, 2.381, 7.454], [1.08, 10.075, 2.674], [5.372, 4.887, 6.457], [10.993, 11.011, 4.839], [0.664, 0.607, 10.888], [11.098, 7.384, 2.522], [1.565, 6.192, 8.046], [4.392, 5.957, 4.068], [4.463, 5.494, 8.786], [9.608, 7.896, 7.504], [1.184, 1.493, 3.729], [5.462, 10.697, 0.93], [5.921, 9.625, 7.094], [4.082, 2.99, 7.573], [9.237, 5.115, 11.15], [0.228, 0.942, 8.281], [4.085, 8.845, 3.871], [3.907, 2.546, 4.809], [2.842, 4.557, 5.835], [10.018, 4.251, 4.412], [6.135, 1.832, 0.022], [1.223, 7.571, 5.737], [6.946, 9.838, 4.549], [0.504, 5.997, 11.159], [7.81, 8.983, 9.246], [6.83, 7.082, 5.714], [9.847, 8.399, 4.742], [3.543, 1.16, 0.543], [7.37, 4.046, 4.393], [9.155, 9.041, 2.207], [3.802, 8.194, 10.079], [7.778, 6.421, 8.594], [6.381, 3.627, 8.649], [9.851, 10.526, 9.698], [3.134, 10.729, 9.237]], "Si": [[8.19, 10.499, 9.691], [8.758, 3.408, 3.801], [3.745, 10.366, 4.234], [2.622, 9.225, 9.375], [5.097, 4.248, 7.979], [9.69, 7.877, 3.207], [8.769, 7.674, 8.857], [8.167, 0.908, 7.224], [3.161, 2.964, 6.17], [10.341, 5.999, 10.386], [6.709, 0.5, 0.849], [1.09, 11.115, 3.903], [10.897, 1.584, 0.727], [4.147, 5.535, 5.578], [3.932, 10.983, 1.308], [4.672, 2.444, 0.496], [2.182, 7.277, 6.977], [6.188, 10.512, 5.816], [0.592, 4.829, 8.101], [10.752, 0.671, 9.664], [3.962, 8.187, 0.556]]}}, "run_times": ["melt and quench on the learned potential PET-MAD-S 1.6 (with VASP's single points, to correct its pressure), 6 runs (98 atoms): 3,628 to 8,881 s each on 4 vCPUs (AMD EPYC, Intel Xeon).", "r²SCAN+rVV10 relaxation in VASP, 6 runs (98 atoms): 406 to 2,047 s each on 16 vCPUs (AMD EPYC, Intel Xeon).", "r²SCAN response to a field in VASP, 4 runs (98 atoms): 1,529 to 2,501 s each on 16 vCPUs (AMD EPYC).", "r²SCAN response to a field in VASP (again, by damped steps, as the Born charges had missed their sum rule) (98 atoms): 1,460 s on 16 vCPUs (AMD EPYC).", "r²SCAN+rVV10 force constants in VASP, 4 runs (98 atoms): 522 to 1,142 s each on 16 vCPUs (AMD EPYC, Intel Xeon).", "r²SCAN+rVV10 elastic constants in VASP, 6 runs (98 atoms): 989 to 2,021 s each on 16 vCPUs (AMD EPYC, Intel Xeon).", "HSE06 levels in VASP, 4 runs (98 atoms): 249 to 378 s each on 16 vCPUs (AMD EPYC).", "r²SCAN optical spectrum in VASP, 4 runs (98 atoms): 576 to 745 s each on 16 vCPUs (AMD EPYC, Intel Xeon)."]}